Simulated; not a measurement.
{"material": "amorphous La₀.₉Lu₀.₁O₁.₅ on GaN", "family": "amorphous insulators on GaN and silicon carbide", "design": {"channel": "GaN", "host": "La", "guest": "Lu", "share": 0.1, "nitrogen": 0}, "what": "one cell of amorphous La₀.₉Lu₀.₁O₁.₅", "formula": "La34Lu4O57", "method": "Quenched from the melt with the learned potential PET-MAD, which also gave the vibrations, and relaxed with its cell in r²SCAN (our DFT code). The gap with vibrations is from one snapshot, so its difference from the gap at rest is noisy. A gap is at Γ. It passes over one filled level for every 20 anions, and up to as many empty ones that are spread over fewer than ten atoms. The optical permittivity is from r²SCAN in VASP.", "check_against_measurements": {"summary": "Barriers for holes were compared with 18 photoemission values from three groups, mostly of simple oxides on GaN. A change of insulator within one group's values was 0.63 eV off, against 1.03 eV for predicting no change, but among the metal oxides alone it was hardly better than predicting no change. Barriers for electrons failed the same check (1.6 eV off, no better than no change), and oxynitrides, the interface's own dipole and the other properties are unchecked.", "properties": {"barrier for holes": {"bar": "missed, with an error in a change of 0.63 eV, where 0.5 was allowed and predicting no change gives 1.03", "least_change_taken_as_resolved": "0.65 eV"}}, "failed": {"barrier for electrons": "an error in a change of 1.63 eV, against a bar of 0.50 and 1.60 for predicting no change"}}, "known_limit": "Against 12 measured cases on GaN and SiC, ten of this method's conduction edges were within about 0.8 eV, as often high as low. MgO's was about 3 eV too low, and that of an oxide of Al and Ti 1.5 eV too high. So a change in the barrier for electrons between insulators was no better than predicting none.", "caveats": ["By our own rule, a cell is partly crystallised if its cations' strongest Bragg peak is over half a perfect crystal's. Glassy ones have 0.15 to 0.4 of it, and some lie between.", "The hybrid's gaps of these glasses can miss those of real films by about 2 eV either way. Silica's is 9.9 eV against a measured 8.9 (Afanas'ev and Stesmans, 2000), and MgO's barriers on GaN are 2.3 eV for holes and 0.1 for electrons, against a measured 1.2 and 2.8 (Supardan and colleagues, 2019)."], "quench_ps": 14.1, "partly_crystallised": false, "density_g_cm3": 6.351, "optical_permittivity_zz": 4.127, "gap_ev": {"r2scan": 3.586, "hse06": 4.569, "dielectric_dependent_pbe0": 5.241, "dielectric_dependent_pbe0_with_vibrations": 5.075}, "cations": {"La": {"anions_around": 6.294, "median_bond_angstrom": 2.457}, "Lu": {"anions_around": 6.0, "median_bond_angstrom": 2.237}}, "largest_force_left_ev_angstrom": 0.032, "structure_from_learned_potential": {"lattice_angstrom": [[11.781, 0.0, 0.0], [0.0, 11.781, 0.0], [0.0, 0.0, 11.781]], "sites_fractional": [["O", 0.0635, 0.1026, 0.5706], ["La", 0.951, 0.3648, 0.2975], ["O", 0.0106, 0.8387, 0.2752], ["O", 0.7862, 0.5033, 0.3838], ["La", 0.122, 0.565, 0.1202], ["O", 0.1968, 0.8624, 0.5594], ["O", 0.1258, 0.4063, 0.2244], ["O", 0.473, 0.9779, 0.0226], ["O", 0.5578, 0.2517, 0.0091], ["O", 0.6251, 0.3642, 0.2212], ["O", 0.7818, 0.1956, 0.3452], ["O", 0.4976, 0.4787, 0.478], ["O", 0.7344, 0.323, 0.6169], ["La", 0.3698, 0.0289, 0.1933], ["La", 0.4049, 0.6687, 0.0627], ["La", 0.4371, 0.1344, 0.9011], ["O", 0.3435, 0.5374, 0.6692], ["La", 0.1804, 0.193, 0.4335], ["O", 0.2081, 0.3359, 0.6858], ["O", 0.3982, 0.7114, 0.4557], ["La", 0.7687, 0.5322, 0.606], ["La", 0.7325, 0.9982, 0.3621], ["La", 0.6464, 0.8866, 0.0911], ["Lu", 0.9185, 0.7654, 0.1202], ["O", 0.2712, 0.2477, 0.9149], ["Lu", 0.9252, 0.3483, 0.9374], ["O", 0.9379, 0.6047, 0.2153], ["O", 0.087, 0.4249, 0.9726], ["O", 0.3473, 0.2192, 0.1756], ["O", 0.7522, 0.7776, 0.2703], ["La", 0.1435, 0.8871, 0.9363], ["La", 0.3967, 0.3352, 0.5954], ["O", 0.9518, 0.9226, 0.022], ["La", 0.6492, 0.3431, 0.4147], ["O", 0.6575, 0.6912, 0.5314], ["O", 0.2692, 0.6942, 0.2072], ["La", 0.2476, 0.7188, 0.6946], ["La", 0.9115, 0.2266, 0.6162], ["O", 0.5522, 0.9248, 0.256], ["O", 0.1856, 0.0204, 0.1041], ["O", 0.303, 0.7545, 0.9002], ["O", 0.7729, 0.235, 0.9192], ["La", 0.0094, 0.9213, 0.6261], ["La", 0.6254, 0.1346, 0.6445], ["O", 0.267, 0.3764, 0.4494], ["O", 0.1684, 0.6221, 0.4333], ["La", 0.6742, 0.6428, 0.8828], ["La", 0.888, 0.0713, 0.8888], ["La", 0.3384, 0.5415, 0.3614], ["O", 0.5923, 0.5004, 0.0028], ["O", 0.5599, 0.9972, 0.7722], ["La", 0.727, 0.5433, 0.1749], ["O", 0.3104, 0.1375, 0.5889], ["La", 0.9963, 0.0301, 0.1843], ["La", 0.4615, 0.3754, 0.1185], ["O", 0.8449, 0.8771, 0.4953], ["La", 0.1635, 0.2525, 0.0919], ["O", 0.5952, 0.9608, 0.5051], ["La", 0.6991, 0.8578, 0.6426], ["La", 0.6439, 0.3662, 0.8494], ["O", 0.8448, 0.3866, 0.1131], ["O", 0.9447, 0.599, 0.5779], ["La", 0.1177, 0.4805, 0.5657], ["O", 0.0495, 0.0102, 0.8062], ["La", 0.2495, 0.4419, 0.8482], ["Lu", 0.4924, 0.6191, 0.6046], ["La", 0.1792, 0.1508, 0.7495], ["La", 0.892, 0.6983, 0.3953], ["La", 0.9684, 0.6393, 0.8216], ["O", 0.5168, 0.6107, 0.2267], ["O", 0.8176, 0.0496, 0.6824], ["O", 0.982, 0.2413, 0.7949], ["O", 0.3168, 0.4975, 0.0417], ["La", 0.1946, 0.8044, 0.3614], ["O", 0.4532, 0.7845, 0.6886], ["O", 0.7669, 0.708, 0.0446], ["La", 0.3805, 0.9651, 0.5496], ["O", 0.2938, 0.9898, 0.3721], ["O", 0.508, 0.2553, 0.7559], ["O", 0.0153, 0.3314, 0.4816], ["O", 0.3035, 0.9919, 0.8196], ["La", 0.5666, 0.7507, 0.3598], ["O", 0.064, 0.1874, 0.2753], ["O", 0.797, 0.7252, 0.7479], ["O", 0.771, 0.0261, 0.1591], ["O", 0.8289, 0.4791, 0.8415], ["Lu", 0.442, 0.8722, 0.8484], ["O", 0.1274, 0.5605, 0.7518], ["O", 0.6023, 0.535, 0.7258], ["La", 0.7327, 0.2226, 0.1212], ["O", 0.0771, 0.7913, 0.7628], ["O", 0.9719, 0.1835, 0.0414], ["O", 0.5473, 0.7686, 0.956], ["O", 0.0404, 0.7047, 0.0015], ["O", 0.5311, 0.2138, 0.4972]]}, "structure_after_r2scan": {"lattice_angstrom": [[11.807, 0.137, -0.184], [0.137, 11.883, 0.106], [-0.184, 0.106, 11.81]], "sites_fractional": [["O", 0.0591, 0.1022, 0.5655], ["La", 0.9697, 0.3912, 0.2873], ["O", 0.0104, 0.8388, 0.2759], ["O", 0.7873, 0.507, 0.3765], ["La", 0.1365, 0.5659, 0.1115], ["O", 0.1933, 0.8575, 0.5592], ["O", 0.1499, 0.4081, 0.2205], ["O", 0.4864, 0.9859, 0.0216], ["O", 0.5598, 0.2599, 0.0031], ["O", 0.637, 0.3493, 0.2239], ["O", 0.7631, 0.1712, 0.4442], ["O", 0.4945, 0.4821, 0.48], ["O", 0.7278, 0.3369, 0.6266], ["La", 0.3735, 0.0218, 0.1915], ["La", 0.4144, 0.6641, 0.063], ["La", 0.44, 0.1384, 0.8987], ["O", 0.337, 0.5409, 0.6661], ["La", 0.1747, 0.1964, 0.4338], ["O", 0.2056, 0.3375, 0.6856], ["O", 0.3942, 0.7121, 0.4469], ["La", 0.7685, 0.5387, 0.619], ["La", 0.7302, 0.9965, 0.3764], ["La", 0.6574, 0.8894, 0.0961], ["Lu", 0.9244, 0.7616, 0.1216], ["O", 0.2689, 0.2457, 0.9131], ["Lu", 0.9284, 0.3463, 0.9246], ["O", 0.9554, 0.5971, 0.2154], ["O", 0.0873, 0.4239, 0.97], ["O", 0.3547, 0.211, 0.1652], ["O", 0.7527, 0.7603, 0.2608], ["La", 0.1457, 0.8895, 0.9385], ["La", 0.3932, 0.338, 0.5956], ["O", 0.9354, 0.9241, 0.0256], ["La", 0.647, 0.3523, 0.422], ["O", 0.6492, 0.6914, 0.5375], ["O", 0.2756, 0.6885, 0.2042], ["La", 0.2431, 0.72, 0.7039], ["La", 0.9001, 0.2246, 0.5941], ["O", 0.5501, 0.9083, 0.2504], ["O", 0.1866, 0.0116, 0.1062], ["O", 0.3054, 0.7599, 0.9043], ["O", 0.7739, 0.2391, 0.912], ["La", 0.0048, 0.9223, 0.624], ["La", 0.6251, 0.1369, 0.6354], ["O", 0.2603, 0.3779, 0.4497], ["O", 0.1588, 0.6199, 0.4251], ["La", 0.6707, 0.6449, 0.8853], ["La", 0.8884, 0.0733, 0.8778], ["La", 0.3303, 0.5383, 0.3596], ["O", 0.5927, 0.5062, 0.0043], ["O", 0.5548, 0.9956, 0.7634], ["La", 0.7293, 0.5431, 0.1738], ["O", 0.3073, 0.1364, 0.589], ["La", 0.9975, 0.0304, 0.1805], ["La", 0.467, 0.3708, 0.1213], ["O", 0.8408, 0.8691, 0.4976], ["La", 0.1655, 0.2504, 0.0903], ["O", 0.587, 0.9632, 0.5076], ["La", 0.6935, 0.8574, 0.6466], ["La", 0.6406, 0.3706, 0.8404], ["O", 0.8525, 0.3847, 0.1118], ["O", 0.9423, 0.6002, 0.5743], ["La", 0.1148, 0.4835, 0.5674], ["O", 0.051, 0.0099, 0.8058], ["La", 0.2478, 0.4372, 0.8473], ["Lu", 0.4842, 0.623, 0.6035], ["La", 0.174, 0.1517, 0.7465], ["La", 0.8993, 0.6943, 0.3953], ["La", 0.9678, 0.6431, 0.8288], ["O", 0.5219, 0.5945, 0.2281], ["O", 0.8155, 0.0383, 0.6842], ["O", 0.9764, 0.2413, 0.7833], ["O", 0.325, 0.4966, 0.0353], ["La", 0.2004, 0.8031, 0.3608], ["O", 0.4457, 0.7856, 0.6914], ["O", 0.7787, 0.6994, 0.0386], ["La", 0.3783, 0.9624, 0.5524], ["O", 0.2944, 0.9868, 0.3704], ["O", 0.5091, 0.2557, 0.7528], ["O", 0.0132, 0.3359, 0.4768], ["O", 0.3021, 0.9958, 0.8283], ["La", 0.5688, 0.7368, 0.3567], ["O", 0.0555, 0.1951, 0.269], ["O", 0.7939, 0.7215, 0.75], ["O", 0.7713, 0.0409, 0.182], ["O", 0.8288, 0.4831, 0.836], ["Lu", 0.4429, 0.8765, 0.8512], ["O", 0.1235, 0.5627, 0.7552], ["O", 0.5963, 0.5407, 0.7289], ["La", 0.7399, 0.2274, 0.1073], ["O", 0.0713, 0.7931, 0.7647], ["O", 0.9779, 0.1806, 0.0311], ["O", 0.5508, 0.7736, 0.9656], ["O", 0.0473, 0.7114, 0.0036], ["O", 0.5228, 0.2287, 0.4966]]}, "run_times": ["r²SCAN and HSE06 on the channel's crystal in our DFT code (4 atoms): 11 s on 16 vCPUs (Intel Xeon).", "melt, quench and vibrations of the glass with PET-MAD, 6 runs (95 atoms): 823 to 1,118 s each on 4 vCPUs (AMD EPYC, Intel Xeon).", "r²SCAN relaxation of the glass in our DFT code, 6 runs (95 atoms): 360 to 1,036 s each on 16 vCPUs (Intel Xeon).", "levels of the glass in our DFT code, once with HSE06 and twice with dielectric-dependent PBE0, 6 runs (95 atoms): 427 to 945 s each on 16 vCPUs (Intel Xeon).", "melt and quench of the insulator on the channel with PET-MAD, 10 runs (277 atoms): 819 to 1,405 s each on 16 vCPUs (AMD EPYC, Intel Xeon).", "r²SCAN relaxation of the stack in our DFT code, 10 runs (367 atoms): 796 to 1,752 s each on 16 vCPUs (Intel Xeon)."]}